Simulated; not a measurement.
{"formula": "Y2Pd6P3", "space_group": "P-62m", "property": "electric field gradients and quadrupole couplings", "method": {"name": "r²SCAN", "program": "dft", "known_error": "In our tests on 74 crystals, 83 quadrupole couplings of various elements lay typically 10% from the measured ones, and within 25% four times in five, though small ones can be far off."}, "notes": ["The gradients are for atoms at rest. Vzz is the tensor's principal value of largest size. A site's number counts its element's sites in the structure's order."], "caution": "Some of these results are doubtful; see the notes after them.", "values": {"sites": {"Y": {"Vzz_1e21_V_per_m2": 3.8, "asymmetry": 0.0}, "Pd1": {"Vzz_1e21_V_per_m2": null}, "Pd2": {"Vzz_1e21_V_per_m2": null}, "P": {"Vzz_1e21_V_per_m2": 0.65, "asymmetry": 0.44, "Vzz_axis": "at right angles to c"}}}, "structure": {"cell": {"a": 7.238, "c": 4.134}, "sites": [["Y", "2c", "1/3", "2/3", 0], ["Pd", "3f", 0.2157, 0, 0], ["Pd", "3g", 0.6884, 0, 0.5], ["P", "3g", 0.3669, 0, 0.5]], "relaxed_in": "r²SCAN", "starting_structure": "a calculated one from the Alexandria database"}, "ground_state": {"method": "r²SCAN", "program": "dft", "energy_above_hull_meV_per_atom": 27, "magnetic_order": "none"}, "notes_on_the_results": {"notes": ["In 10²¹ V/m², Vzz comes out as −3.18 (asymmetry 0.06) at Pd1 and −2.22 (asymmetry 0.35) at Pd2. That isn't given as a value, since it's what is left of large parts that cancel, on which our codes have disagreed.", "At P, a coarser mesh of k-points changes the gradient by 9%.", "By Löwdin's projections, P's p orbital along the axis of Vzz holds 1.27 electrons, and the two across it 1.25 each on average. These counts move charge from anions to cations, so they compare only between sites with like neighbours, and to about 0.03 electron. In our tests an imbalance of under 0.2 electron followed the gradient poorly.", "At Y, a coarser mesh of k-points may change the gradient by up to a quarter, or by 0.04 × 10²¹ V/m² where it is small."]}, "run_times": {"this_property": ["r²SCAN single point with electric field gradients, 2 runs (11 atoms): 25 s (588 k-points) and 37 s (1,215 k-points) on 4 vCPUs (AMD EPYC).", "r²SCAN single point (11 atoms, 588 k-points): 34 s on 4 vCPUs (AMD EPYC).", "Together these used 6.4 vCPU-minutes."]}}